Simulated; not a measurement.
{"formula": "BaSrAu2Ga2", "space_group": "P-3m1", "property": "optical response and colour of a metal", "method": {"name": "r²SCAN", "program": "dft", "known_error": "In our tests on 21 metals, its reflectance near 633 nm missed the measured one by 4 percentage points in the median, but by 19 to 28 in copper, TiN and AuAl₂, and in an earlier test by 38 in VN."}, "notes": ["The spectrum is that of independent particles, without local fields or spin–orbit coupling. The free electrons' damping isn't calculated, but taken as 0.1 eV. The transitions between bands are smeared by 0.1 eV, and their lifetimes, which would smooth peaks and dips, are left out.", "A reflectance is a flat surface's at normal incidence, and the colour is that of its mirror reflection in daylight. They and ε are means over polarisations. The film is free-standing and has that mean ε, and the sunlight is AM1.5G. The sphere is far smaller than the wavelength, and a value for a range is a mean over photon energy.", "r²SCAN puts the filled d bands of Au too high, so any transitions from them begin too low, in a true metal by some tenths of an eV.", "The lowest plasmon is taken as the first energy at which ε₁ rises through zero with an ε₂ under 2, or under 5 if that zero is sharp. The strongest peak of energy loss can lie far higher."], "structure": {"cell": {"a": 4.549, "c": 8.971}, "sites": [["Ba", "1a", 0, 0, 0], ["Sr", "1b", 0, 0, 0.5], ["Au", "2d", "1/3", "2/3", 0.2674], ["Ga", "2d", "1/3", "2/3", 0.7354]], "relaxed_in": "r²SCAN", "starting_structure": "a calculated one from the Alexandria database"}, "values": {"unscreened_plasma_energy_of_free_electrons_eV": 4.81, "least_unscreened_plasma_energy_over_polarisations_eV": 3.32, "polarisation_of_plasmon_and_onset": "across c", "lowest_plasmon_eV": 3.24, "interband_onset_eV": null, "width_of_clear_window_above_plasmon_eV": 0.0, "reflectance_percent": {"450 nm": 57, "550 nm": 59, "633 nm": 60, "650 nm": 62}, "permittivity_at_633_nm": {"ε1": -7.9, "ε2": 11}, "interband_ε2": {"0.5 eV": 51, "0.75 eV": 26, "1 eV": 17, "1.25 eV": 16, "1.5 eV": 18, "2 eV": 11, "3 eV": 2.3, "5 eV": 6.0}, "plasmonic_quality_−ε1/ε2_at_633_nm": 0.74, "colour_CIELAB": {"L*": 81, "a*": 0, "b*": 3, "C*": 3}, "sunlight_absorbed_by_an_opaque_piece_percent": 36, "daylight_through_a_10_nm_film_percent": 42, "width_of_hyperbolic_range_eV": 0.0, "absorption_of_a_small_sphere_in_water_um2_per_um3": {"400 to 700 nm": 42, "700 to 1350 nm": 7.8}, "mean_interband_ε2_from_800_to_2500_nm": 23}, "ground_state": {"method": "r²SCAN", "program": "dft", "energy_above_hull_meV_per_atom": 56, "magnetic_order": "none"}, "notes_on_the_results": {"notes": ["The free electrons' plasma energy is 4.81 eV (5.4 across c and 3.3 along c). The plasmon is given for light polarised across c, where the crystal conducts best. With the transitions between bands, the lowest plasmon lies at 3.24 eV, where that polarisation's ε₁ rises through zero and ε₂, with the free electrons' part, is 2.1. With such a loss a zero counts only if its width is under a fifth of its energy, and this one's is 0.34 eV. By axis, the lowest plasmons are: 3.24 eV across c and none under 8 eV (a zero at 2.35 eV is too damped) along c.", "Up to 8 eV, the mean ε₂ of the transitions between bands has a local peak of 6.2 at 4.9 eV. For light polarised across c, the ε₂ of the transitions between bands is already over 1 at 0.3 eV, the lowest energy that is looked at, so no onset is given. It is over 1 at the plasmon, so no clear window, in which it would stay under 1, opens there.", "At 633 nm, by axis, ε is −11 + 14i across c and −2.8 + 5.0i along c. Depending on the polarisation, it reflects 67% across c and 47% along c, a contrast of 20 points.", "Between 0.5 and 5 eV, a small sphere of it in water absorbs with its most prominent peak at 2.99 eV, where its cross-section for each volume is 121 μm² per μm³ and ε is −3.3 + 1.9i for the polarisation that absorbs most. The sphere's plasmon needs ε₁ near −3.5 and a small ε₂.", "From 4.94 eV to 7.18 eV, ε₁ is negative for one polarisation and positive for another, and that is the widest of several such stretches. But to count as hyperbolic it has to be larger in size than ε₂ in both, and no such range is 0.05 eV wide. Within that stretch it comes nearest at 6.92 eV, where ε is −1.5 + 2.3i across c and 2.2 + 3.5i along c."]}, "run_times": {"this_property": ["r²SCAN single point with independent-particle optics (6 atoms, 450 k-points, 55 empty bands): 6.1 min on 4 vCPUs (AMD EPYC)."]}}